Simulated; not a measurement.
{"subject": "Segregation of Ru in place of Al to the Σ9 (221)[1-10] symmetric tilt boundary of NiAl (CsCl type)", "series": ["Guests in place of Al at the Σ9 (221)[1-10] symmetric tilt boundary of NiAl (CsCl type), in which the guest changes", "Ru in place of Al at the grain boundaries of NiAl (CsCl type), in which the boundary changes"], "method": "Plane-wave PAW r²SCAN, at a cutoff of 480 eV, with no spin–orbit coupling, zero-point energy or entropy. The periodic cell has 168 sites and one guest for every 0.74 nm² of the boundary, 8.6 Å from its images. Its size is fixed, and its second boundary, whose atoms are held, is 13.9 Å away. The learned potential PET-MAD proposed forms at the boundary from 54 starts. r²SCAN relaxed 6 of those forms, mostly the likeliest to be lowest. The perfect crystal, in a cell of 128 sites, was searched likewise. Throughout, the perfect crystal included, the guest replaces one Al atom. It may prefer another sort of site, which isn't compared here. A guest beside a vacancy wasn't tried, and a large one may lie lower there. Relaxations ran to 0.015 eV/Å, looser than the program's default, on 5 k-points with a Gaussian smearing of 0.25 eV. Each energy is a single point on 30 k-points, at a smearing of 0.15 eV, with a search for lower electronic states, extrapolated to no smearing. In those the program solves a few k-points and interpolates to the rest, which isn't its default, and the search's trials take a coarser mesh. The other cells' meshes are about as dense. The other methods are such single points on r²SCAN's lowest structures, scaled to their own volume of NiAl: PBEsol (360 eV, lengths × 0.9993) and RPBE (360 eV, lengths × 1.0186). Neighbours are an element's atoms up to 1.25 times as far as its nearest. A Bader charge is left out where the program warned that the basins are ill-defined. A segregation energy is a form's energy less that of the guest's lowest form in the perfect crystal, so a negative one means that the boundary binds it. Whether the guest would dissolve or precipitate isn't tested.", "known_errors": "In our tests on 6 cases in conducting compounds, twice the area moved the lowest segregation energy by 0.03 eV on average (3% of the mean size, and at most 0.05 eV), and the change in the work of separation by 0.02 eV on average (2% of the mean size, and at most 0.03 eV). Harder searches on other potentials found a form over 0.05 eV lower, in the bulk or at the boundary, in 1 of 20 random cases, and on the faces in 1 of 20. The wider cells were of NiAl, RuAl and TiN, the searches were in those, ZrN and TaN, and neither had a silicide or an antisite.", "lab_check": "Too few measurements could be compared to pass or fail our segregation energies in conducting compounds. Against the only one, a loosely measured free energy in NiAl, r²SCAN bound the guest too strongly, by 438% of the measured size.", "clean_boundary": {"method": "r²SCAN", "crystal": "CsCl type", "sigma": 9, "disorientation_deg": 38.94, "energy_J_m2": 1.198, "excess_volume_A": 0.5, "roomiest_hole_radius_A": 2.11, "roomiest_hole_radius_in_the_bulk_A": 1.6, "repeat_in_coincidence_cells": 1, "found_by": "A search of 5,180 trials on interatomic potentials, ranked by the learned PET-MAD, varied the grains' slide, the boundary's number of atoms and its repeat, at the crystal's composition. r²SCAN relaxed the lowest candidates, and this is the lowest of those that ended soundly, or the simplest that ties with it. Another form lies within 3% of its energy."}, "in_the_perfect_crystal": [{"form": "in place of Al", "r²SCAN": {"site_without_the_guest": {"neighbours": "8 Ni at a mean 2.48 Å and 6 Al at a mean 2.86 Å", "Voronoi_volume_A3": 11.7}, "guest_to_neighbours_A": {"Ni": [2.56, 2.56, 2.56, 2.56, 2.56, 2.56, 2.56, 2.56], "Al": [2.78, 2.78, 2.78, 2.79, 2.79, 2.79]}, "guest_Voronoi_volume_A3": 12.3, "largest_move_of_the_host_A": 0.08, "guest_Bader_charge_e": -0.86, "guest_Hirshfeld_moment_muB": 0.0}, "PBEsol": {"guest_Hirshfeld_moment_muB": 0.0}, "RPBE": {"guest_Hirshfeld_moment_muB": 0.0}}], "at_the_boundary": [{"form": "in place of Al, 1.7 Å from the plane", "such_places_per_nm2": 4.06, "r²SCAN": {"site_without_the_guest": {"neighbours": "7 Ni at a mean 2.50 Å and 6 Al at a mean 2.87 Å", "Voronoi_volume_A3": 12.9}, "guest_off_that_site_A": 0.77, "guest_to_neighbours_A": {"Al": [2.51, 2.55, 2.55, 2.6, 2.69], "Ni": [2.56, 2.56, 2.58, 2.58, 2.82, 2.97, 3.05]}, "guest_Voronoi_volume_A3": 13.2, "largest_move_of_the_host_A": 0.23, "guest_Bader_charge_e": -1.71, "guest_Hirshfeld_moment_muB": 0.0, "segregation_energy_eV": -0.97}, "PBEsol": {"guest_Hirshfeld_moment_muB": 0.0}, "RPBE": {"guest_Hirshfeld_moment_muB": 0.0}}, {"form": "in place of Al, 0.2 Å from the plane", "such_places_per_nm2": 4.06, "r²SCAN": {"site_without_the_guest": {"neighbours": "6 Ni at a mean 2.44 Å and 6 Al at a mean 2.83 Å", "Voronoi_volume_A3": 12.9}, "guest_to_neighbours_A": {"Ni": [2.4, 2.45, 2.45, 2.51, 2.76, 2.76], "Al": [2.51, 2.7, 2.72, 2.72, 2.76, 2.76]}, "guest_Voronoi_volume_A3": 12.9, "largest_move_of_the_host_A": 0.24, "guest_Bader_charge_e": -1.39, "guest_Hirshfeld_moment_muB": 0.0, "segregation_energy_eV": -0.61}}, {"form": "in place of Al, 0.3 Å from the plane", "such_places_per_nm2": 4.06, "r²SCAN": {"site_without_the_guest": {"neighbours": "6 Ni at a mean 2.53 Å and 7 Al at a mean 2.92 Å", "Voronoi_volume_A3": 14.2}, "guest_to_neighbours_A": {"Ni": [2.52, 2.56, 2.57, 2.59, 2.59, 2.79], "Al": [2.66, 2.66, 2.76, 2.77, 2.88, 2.89, 2.89]}, "guest_Voronoi_volume_A3": 13.7, "largest_move_of_the_host_A": 0.22, "guest_Bader_charge_e": -1.13, "guest_Hirshfeld_moment_muB": 0.0, "segregation_energy_eV": -0.52}}, {"form": "in place of Al, 3.0 Å from the plane (the tightest site)", "such_places_per_nm2": 4.06, "r²SCAN": {"site_without_the_guest": {"neighbours": "9 Ni at a mean 2.57 Å and 5 Al at a mean 2.89 Å", "Voronoi_volume_A3": 12.6}, "guest_to_neighbours_A": {"Ni": [2.56, 2.57, 2.57, 2.57, 2.61, 2.61, 2.64, 2.64, 2.67], "Al": [2.58, 2.64, 2.73, 3.04, 3.04]}, "guest_Voronoi_volume_A3": 12.6, "largest_move_of_the_host_A": 0.24, "guest_Bader_charge_e": -0.81, "guest_Hirshfeld_moment_muB": 0.0, "segregation_energy_eV": -0.41}}, {"form": "in place of Al, 0.3 Å from the plane (the roomiest site)", "such_places_per_nm2": 4.06, "r²SCAN": {"site_without_the_guest": {"neighbours": "6 Ni at a mean 2.53 Å and 7 Al at a mean 2.96 Å", "Voronoi_volume_A3": 14.5}, "guest_to_neighbours_A": {"Ni": [2.45, 2.46, 2.54, 2.64, 2.78, 2.78], "Al": [2.54, 2.72, 2.72, 2.98, 2.99, 3.09, 3.1]}, "guest_Voronoi_volume_A3": 14.4, "largest_move_of_the_host_A": 0.15, "guest_Hirshfeld_moment_muB": 0.0, "segregation_energy_eV": -0.34}}, {"form": "in place of Al, 1.4 Å from the plane", "such_places_per_nm2": 4.06, "r²SCAN": {"site_without_the_guest": {"neighbours": "7 Ni at a mean 2.50 Å and 6 Al at a mean 2.87 Å", "Voronoi_volume_A3": 12.8}, "guest_off_that_site_A": 1.32, "guest_to_neighbours_A": {"Al": [2.44, 2.46, 2.53, 2.53, 2.7], "Ni": [2.54, 2.55, 2.8, 2.8, 2.91, 2.97, 3.15, 3.15]}, "guest_Voronoi_volume_A3": 13.6, "largest_move_of_the_host_A": 0.23, "guest_Bader_charge_e": -1.71, "guest_Hirshfeld_moment_muB": 0.0, "segregation_energy_eV": -0.33}}], "lowest_form": {"segregation_energy_eV": {"r²SCAN": -0.97, "PBEsol": -0.8, "RPBE": -0.82}, "agreement": "The methods agree on the sign. In r²SCAN, PBEsol and RPBE the boundary binds the guest. They span 0.17 eV, or 18% of the largest."}, "cohesion": {"method": "The cell is parted at a weak cut, though not the weakest, by 13 Å of vacuum, with a dipole correction, and relaxed. The change in the work of separation is the guest's energy on the faces less that in its lowest form at the boundary (Rice and Wang's measure), so a positive one strengthens it and a negative one embrittles it. This is ideal brittle parting, with no plasticity, and it matters only as far as the guest gathers there. r²SCAN relaxed 3 of the potential's forms on the faces.", "lab_check": "Too few measurements could be compared to pass or fail our changes to cohesion in conducting compounds. r²SCAN had the right sign for 0 of 2 guests that mechanical tests find to strengthen NiAl's boundaries, or for 2 of 2 with the guest left where the cut finds it. No other compound was checked.", "with_the_guest_in_its_lowest_form_on_or_just_under_either_face": {"form": "in place of Al, 1.0 Å beneath the outermost plane of a face that ends in Ni", "r²SCAN": {"site_without_the_guest": {"neighbours": "5 Ni at a mean 2.55 Å and 5 Al at a mean 2.82 Å"}, "guest_to_neighbours_A": {"Ni": [2.37, 2.46, 2.63, 2.81, 2.81], "Al": [2.49, 2.65, 2.65, 2.67, 2.67]}, "guest_Voronoi_volume_A3": 18.3, "largest_move_of_the_host_A": 0.35, "guest_Bader_charge_e": -1.47, "guest_Hirshfeld_moment_muB": 0.56, "change_in_work_function_eV": 0.08, "segregation_energy_eV": -0.79}, "PBEsol": {"guest_Hirshfeld_moment_muB": 0.0}, "RPBE": {"guest_Hirshfeld_moment_muB": 0.0}, "change_in_work_of_separation_eV_per_guest": {"r²SCAN": 0.18, "PBEsol": 0.18, "RPBE": 0.21}, "at_this_coverage": {"r²SCAN": {"J_m2": 0.04, "percent_of_the_clean_work": 1.0}}, "agreement": "The methods agree on the sign. In r²SCAN, PBEsol and RPBE it raises the work of this parting, which may not be the easiest. They span 0.03 eV, or 14% of the largest."}, "with_the_guest_left_where_that_cut_finds_it": "That cut misses the guest, which stays 3.0 Å under a face."}, "structure": {"about": "The lowest form at the boundary, relaxed in r²SCAN, in Å, from the guest outwards. The boundary is normal to z.", "cell": [[6.075, 6.075, 0.0], [-6.075, 6.075, 0.0], [0.0, 0.0, 27.729]], "atoms": "Ru 0.00 0.00 0.00; Al 0.00 -1.59 1.94; Al 2.08 0.45 1.41; Al -2.08 0.45 1.41; Ni -2.15 0.80 -1.12; Ni 2.15 0.80 -1.12; Ni 2.00 -1.63 0.05; Ni -2.00 -1.63 0.05; Al 0.00 2.24 -1.33; Al 0.00 2.32 1.37; Ni 0.00 0.22 -2.81; Ni 0.00 0.59 2.91; Ni 0.00 -2.37 -1.93; Ni 0.00 -3.27 0.27; Al 2.02 -1.16 -2.41; Al -2.02 -1.16 -2.41; Ni 2.04 2.85 0.25; Ni -2.04 2.85 0.25; Al 4.07 -0.56 -0.55; Al -4.07 -0.56 -0.55; Al 2.03 1.53 -3.41; Al -2.03 1.53 -3.41; Ni 2.04 2.28 3.00; Ni -2.04 2.28 3.00; Ni 0.00 4.41 0.11; Al 2.02 -3.67 1.42; Al -2.02 -3.67 1.42; Al 1.98 -3.80 -1.33; Al -1.98 -3.80 -1.33; Ni 2.04 3.53 -2.05; Ni -2.04 3.53 -2.05; Ni 0.00 -1.49 4.39; Al 0.00 -1.81 -4.32; Ni 0.00 2.87 -3.82; Al 4.09 -1.58 1.97; Al -4.10 -1.58 1.97; Ni 0.00 -3.80 3.00; Al -2.03 -0.02 4.40; Al 2.03 -0.02 4.40; Ni -4.08 0.23 -2.89; Ni 4.08 0.23 -2.89; Ni 4.05 0.61 2.93; Ni -4.05 0.61 2.93; Al 0.00 3.20 3.91; Ni -2.04 -0.50 -4.81; Ni 2.04 -0.50 -4.81; Al -2.02 -2.85 3.94; Al 2.02 -2.85 3.94; Al 0.00 0.85 -5.25; Ni 2.03 -3.16 -3.82; Ni -2.03 -3.16 -3.83; Ni 0.00 1.12 5.28; Al 0.00 4.86 -2.41; Ni 0.00 -5.33 -1.08; Al 0.00 -4.46 -3.34; Al 0.00 -5.62 1.38; Ni -4.06 -1.48 4.40; Ni 4.06 -1.48 4.40; Al -4.06 -1.83 -4.36; Al 4.06 -1.83 -4.36; Ni -2.02 2.22 -5.79; Ni 2.02 2.22 -5.79; Al -2.02 2.54 5.66; Al 2.02 2.54 5.66; Al 0.00 -3.54 5.67; Al -4.05 0.88 -5.27; Al 4.06 0.88 -5.27; Al 0.00 -0.79 6.69; Ni -4.05 1.14 5.31; Ni 4.05 1.14 5.31; Ni 0.00 -1.16 -6.74; Ni -2.02 -2.09 6.19; Ni 2.03 -2.09 6.19; Ni 0.00 -3.84 -5.75; Al -2.02 -2.52 -6.24; Al 2.03 -2.52 -6.24; Al 0.00 3.56 -6.23; Ni 0.00 3.98 6.18; Ni 0.00 5.62 -4.75; Ni -2.02 0.56 7.09; Ni 2.02 0.56 7.09; Al -2.02 0.19 -7.16; Al 2.02 0.20 -7.16; Al 0.00 6.06 4.40; Ni 0.00 1.49 -7.65; Al 0.00 1.92 7.60; Al -4.05 -0.80 6.70; Al 4.05 -0.79 6.70; Ni -4.05 -1.15 -6.75; Ni 4.05 -1.15 -6.75; Ni 0.00 -2.81 8.07; Al 0.00 -3.15 -8.18; Ni -4.05 1.49 -7.66; Ni 4.05 1.49 -7.66; Al -4.05 1.92 7.61; Al 4.05 1.92 7.61; Al -2.02 -1.46 8.57; Al 2.03 -1.46 8.57; Al -2.02 2.93 -8.19; Al 2.03 2.93 -8.19; Ni -2.02 3.26 8.07; Ni 2.02 3.26 8.07; Ni -2.02 -1.74 -8.53; Ni 2.02 -1.74 -8.53; Ni 0.00 -5.51 7.10; Ni 0.00 -0.10 9.06; Al 0.00 -5.87 -7.14; Al 0.00 -0.60 -9.46; Ni 0.00 4.35 -8.52; Ni -2.02 0.86 -9.46; Ni 2.02 0.86 -9.46; Al 0.00 4.61 8.57; Al -2.02 1.23 9.50; Al 2.03 1.23 9.50; Ni -4.05 -0.11 9.06; Ni 4.05 -0.11 9.06; Al 0.00 2.26 -9.90; Al -4.05 -0.60 -9.46; Al 4.05 -0.60 -9.46; Ni 0.00 2.59 10.02; Al 0.00 -4.84 9.50; Al 0.00 -2.13 10.45; Ni 0.00 -5.21 -9.45; Ni 2.03 -3.49 10.02; Ni -2.03 -3.49 10.02; Al -2.02 -3.82 -9.91; Al 2.03 -3.83 -9.91; Ni -2.02 -1.24 -10.92; Ni 2.03 -1.24 -10.92; Ni -2.02 -0.82 10.96; Ni 2.03 -0.82 10.96; Ni 0.00 -2.91 -10.86; Al -2.02 3.94 10.45; Al 2.03 3.94 10.45; Al 0.00 0.60 11.44; Ni -2.02 3.17 -10.86; Ni 2.03 3.17 -10.86; Ni 0.00 4.83 -10.92; Al -2.02 0.94 -11.89; Al 2.03 0.94 -11.89; Al -4.05 0.60 11.44; Ni -2.02 1.95 11.82; Ni 2.03 1.95 11.82; Al 4.05 0.60 11.44; Ni 0.00 5.26 10.97; Ni 0.00 -4.12 11.82; Al 0.00 -1.08 -12.48; Al 0.00 3.05 -12.44; Ni 0.00 -1.39 12.76; Al 0.00 3.22 12.54; Al 0.00 -5.13 -11.89; Al -2.02 -3.02 -12.44; Al 2.03 -3.02 -12.44; Al -2.02 -2.86 12.54; Al 2.03 -2.86 12.54; Al -4.05 -1.08 -12.48; Al 4.05 -1.08 -12.48; Ni -4.05 -1.39 12.76; Ni 4.05 -1.39 12.76; Al -2.02 -0.08 13.31; Al 2.03 -0.08 13.31; Ni 0.00 1.02 -13.76; Ni -2.02 2.62 -13.59; Ni 2.03 2.62 -13.59; Ni 0.00 -3.46 -13.59; Ni -4.05 1.02 -13.76; Ni 4.05 1.02 -13.76; Al 0.00 6.00 13.31"}, "run_times": ["relaxations with the learned potential PET-MAD, which propose the guest's sites, 3 runs (128 to 168 atoms): 64 to 235 s each on 16 vCPUs (AMD EPYC, Intel Xeon).", "r²SCAN relaxation, 10 runs (128 to 168 atoms): 86 to 390 s each on 8 vCPUs (AMD EPYC, AMD EPYC 9755, Intel Xeon).", "r²SCAN single point, with a search for lower electronic states, in the DFT code (128 atoms): 30 s on one H200.", "r²SCAN single point, with a search for lower electronic states, in the DFT code, 8 runs (128 to 168 atoms): 396 to 2,493 s each on 16 vCPUs (AMD EPYC, Intel Xeon).", "PBEsol stresses of the perfect crystal, for its lattice, in the DFT code (2 atoms): 5 s on 16 vCPUs (AMD EPYC).", "PBEsol single point, with a search for lower electronic states, in the DFT code, 3 runs (128 to 168 atoms): 20 to 27 s each on one H200.", "PBEsol single point, with a search for lower electronic states, in the DFT code (128 atoms): 56 s on 16 vCPUs (AMD EPYC).", "RPBE stresses of the perfect crystal, for its lattice, in the DFT code (2 atoms): 7 s on 16 vCPUs (AMD EPYC).", "RPBE single point, with a search for lower electronic states, in the DFT code, 5 runs (128 to 168 atoms): 24 to 45 s each on one H100.", "RPBE single point, with a search for lower electronic states, in the DFT code (128 atoms): 88 s on 16 vCPUs (AMD EPYC).", "PBEsol single point, with a search for lower electronic states, in the DFT code, 3 runs (168 atoms): 22 to 34 s each on one H100.", "RPBE single point, with a search for lower electronic states, in the DFT code (168 atoms): 24 s on one H200.", "r²SCAN relaxation (168 atoms): 17 s on one H200.", "r²SCAN relaxation, 4 runs (168 atoms): 14 to 16 s each on one H100.", "r²SCAN single point, with a search for lower electronic states, in the DFT code, 4 runs (168 atoms): 73 to 98 s each on one H100."]}